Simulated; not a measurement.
{"formula": "Mg2Ti", "space_group": "P-3m1", "property": "orbital make-up of the electronic states", "method": {"name": "r²SCAN, with Löwdin's projections of the states", "program": "our DFT code", "known_error": "In our tests on 61 crystals, our DFT code and VASP agreed within 0.05 eV on a centre and 1 point on a share nine times in ten, but another choice of orbitals often changes a share by 10 to 60% of itself, and typically moves a centre by 0.1 eV, or by 0.3 for an early metal's d and 0.7 for a metal's p."}, "notes": ["Our DFT code projects the states on free atoms' orbitals, made orthogonal by Löwdin's method, and our own script averages over energy, so counts and shares are approximate.", "A shell's centre is the mean energy of the middle 80% of its filled states, over all its element's atoms, and its marks are the means around their 10% and 90% points. Its count includes its share of the bonds, so a formally empty shell has one too.", "Energies are from the Fermi level, and states are counted down to −17 eV. A shell may have gaps between its marks, so its centre is a mean and needn't be a level. Weight in a distant band can pull a mark far out, and the centre too.", "Densities of states are of both spins, and are converged to about 5%, except beside narrow peaks and in dips. Those at the Fermi level are averaged over about 0.1 eV, so beside a steep edge they take in its tail."], "caution": "Some of these results are doubtful; see the notes after them.", "structure": {"cell": {"a": 3.071, "c": 14.984}, "sites": [["Mg", "2d", "1/3", "2/3", 0.0869], ["Mg", "2d", "1/3", "2/3", 0.739], ["Ti", "2d", "1/3", "2/3", 0.4281]], "relaxed_in": "r²SCAN", "starting_structure": "a calculated one from the Open Quantum Materials Database"}, "values": {"filled_shells": {"Ti 3d": {"electrons_per_atom": 3.0, "centre_eV": -1.19, "lower_mark_eV": -2.4, "upper_mark_eV": -0.3}}, "states_at_the_fermi_level_per_eV_per_atom": 0.53, "mean_states_per_eV_per_atom_in_ranges_from_the_fermi_level": {"−1.5 to 0 eV": 0.77, "−0.3 to 0 eV": 0.78, "0 to 0.3 eV": 0.41, "0 to 1.5 eV": 0.95}, "shares_at_the_fermi_level_percent": {"Ti 3d": 56, "the rest": 44}, "states_at_the_fermi_level_per_eV_per_atom_of_its_element": {"Ti 3d": 0.89}}, "ground_state": {"method": "r²SCAN", "program": "our DFT code", "energy_above_hull_meV_per_atom": 55, "magnetic_order": "antiferromagnetic", "kind_of_order_is_decided_in_this_method": false}, "notes_on_the_results": {"notes": ["Within 1.5 eV of the Fermi level the density of states, per eV and atom and averaged over about 0.1 eV, is highest (1.56) at +0.85 eV. It stays above half of that from +0.33 to +1.48 eV. Within 1.5 eV of the Fermi level it is lowest (0.38) at +0.15 eV.", "The rest of the states lies in shells that aren't named, such as most elements' outer s, or in no orbital, as between the atoms. At the Fermi level it is so large that the named shells are a poor description. Most metals' empty p shells aren't projected on, so their neighbours' counts and shares take in part of that weight.", "The remaining notes are on the crystal's structure and ground state.", "Learned potentials relaxed some other structures of this formula and put them higher, and DFT didn't calculate them, so one may still be lower.", "The magnetic order is undecided, since the lowest states are too close to rank with confidence. Only some starts reach its moments, and DFT often gives such a metal moments that the real one lacks, so this one's may not be real."]}, "run_times": {"this_property": ["Our DFT code, r²SCAN single point with density of states (6 atoms, 507 k-points, 3,125-point k-mesh for the density of states, spin-polarised): 41 s on 16 vCPUs (AMD EPYC)."]}}